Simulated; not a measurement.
{"material": "amorphous SiO₂/largely crystalline HfO₂ with an oxide layer of 75% Sc and 25% Mg", "family": "dipole layers between amorphous silica and largely crystalline hafnia", "design": {"dopant": "Mg", "codopant": "Sc", "share": 75}, "added_cations_1e14_per_cm2": {"Mg": 1.81, "Sc": 5.44}, "method": "Learned potentials made this structure. NEP89 quenched the two films, and PET-MAD relaxed them, and then, with every mass set to 25 u, melted the middle of the stack at 5000 K, held it at 3200 K for 4.5 ps, cooled it to 1400 K in 9 ps and then to 100 K, and relaxed it. r²SCAN at 500 eV (PAW, Γ point, dipole correction) then relaxed it for up to 12 steps, towards 0.12 eV/Å. Atoms tagged 0 stayed where the potentials put them, and those tagged 2 moved as one body. The undoped stacks' and crystalline oxides' values were calculated beforehand in the DFT code, with the same PAW files. A threshold shift is the vacuum step of a blank, which is the same stack with a layer of HfO₂, less this stack's.", "check_against_measurements": "This method missed its check: for six elements, differences between mean shifts were 0.32 V off, where 0.25 was allowed and predicting no change gives 0.44. That supports a large change's direction, and not its size. The other quantities are unchecked. Measured with Sc alone, in other stacks: −0.05 V for a whole film of its oxide, with fixed charge taken out (Adachi et al., ECS Transactions 11(4), 157, 2007).", "limits": "There is no silicon channel, gate metal or fixed charge, and the layer was put at the interface by hand. The potentials have no explicit long-range electrostatics. PET-MAD's energies favour large dipoles more than r²SCAN's do, so it probably exaggerates differences between layers. The slab's free faces can set its gap. The melt's height is fixed by an assumed volume for each oxide, which the added thickness mostly repeats.", "note": "This is one small glass. Its step scatters from glass to glass by 0.6 to 1.2 V, depending on the layer, so only the mean of many is a prediction. A state's shares are as the DFT code divides it among the atoms, and another division would give other shares.", "zero_of_the_shifts": "The blank only adds HfO₂ to HfO₂, which should shift nothing, yet its vacuum step lies 0.26 ± 0.05 V from that of the stack with no layer, for an unknown cause. So the zero of these shifts is unsure by about that much, and those from the blank were mostly more negative than the measured ones. This layer's mean shift is negative from the blank and positive from the stack with no layer, so the calculation doesn't show which way it moves a threshold.", "threshold_shift_of_all_cells_V": {"mean": -0.183, "standard_error": 0.07, "cells": 128, "mean_from_the_stack_with_no_layer": 0.082}, "r2SCAN": {"vacuum_step_hafnia_less_silica_eV": -1.396, "slab_gap_eV": 4.089, "highest_filled_state_shares": {"O": 0.94, "Si": 0.0, "Hf": 0.02, "Sc": 0.03, "Mg": 0.0}, "lowest_empty_state_shares": {"O": 0.24, "Si": 0.01, "Hf": 0.06, "Sc": 0.68, "Mg": 0.01}, "threshold_shift_V": -0.294, "largest_force_left_eV_per_angstrom": 0.092, "dopants": {"Mg": {"effective_coordination_number": 3.5, "oxygen_bond_angstrom": 1.956, "share_of_its_oxygens_on_Si": 0.71, "share_of_its_oxygens_on_Hf": 0.43}, "Sc": {"effective_coordination_number": 4.47, "oxygen_bond_angstrom": 2.066, "share_of_its_oxygens_on_Si": 0.28, "share_of_its_oxygens_on_Hf": 0.72}}, "Si_O_Si_bridges": 42, "oxygens_on_one_Si": 12, "O_O_bonds": 0}, "structure_from_the_learned_potentials": {"cell_angstrom": [10.5, 10.5, 28.0], "elements": "O O O O O O O O O Si O O Si Si O Si Si Si O O O O O O O Si O O O O O Si O O O O O O O O O O Si Si Si O Si O O O Si O O O Si Si O O Si Si Si O Si O Si Si O O Si O Si Si O Hf O O O O O O O Hf Hf O O O Hf Hf O Hf O O O Hf Hf O Hf O O O Hf O O O O O O Hf O O O O Hf O O Hf O Hf Hf O O O O Hf O Hf O O O O O Hf O Hf Hf O Hf Hf O Hf O Hf O O O Sc O O Sc O O Mg Sc Sc O O O O O Sc Sc Mg O", "tags": "1001000100101011101011011101100011011110001100100000001011101111101100002221211212211121211222111111121212112122211111221221121112222212212221221111111111111111111", "positions_angstrom": [[2.745, 2.613, 10.174], [7.977, 2.748, 6.665], [0.426, 9.484, 7.248], [0.052, 9.195, 11.931], [2.584, 2.646, 5.538], [4.185, 0.449, 5.999], [9.515, 9.741, 5.061], [1.596, 5.7, 9.706], [2.039, 4.202, 7.564], [7.746, 1.691, 7.861], [1.157, 0.834, 12.978], [6.371, 1.012, 7.404], [2.624, 1.214, 9.315], [0.568, 9.525, 5.621], [3.689, 4.359, 14.626], [5.357, 5.231, 9.497], [1.911, 5.926, 11.276], [9.56, 9.828, 8.035], [6.51, 10.41, 10.054], [1.297, 8.131, 5.124], [8.504, 6.083, 9.979], [4.134, 0.688, 9.376], [8.597, 4.931, 5.424], [8.04, 8.246, 11.343], [7.606, 2.15, 9.41], [3.587, 3.399, 11.345], [0.085, 3.268, 6.036], [7.354, 6.002, 12.438], [5.992, 6.551, 10.272], [8.351, 9.051, 7.28], [9.152, 0.88, 7.865], [5.559, 10.349, 6.657], [4.073, 2.621, 12.681], [0.84, 6.326, 12.423], [2.138, 6.81, 7.3], [1.611, 0.294, 10.259], [9.692, 9.183, 9.489], [6.775, 1.967, 11.934], [2.482, 4.506, 11.946], [9.245, 4.48, 8.008], [2.243, 1.184, 7.69], [7.773, 6.522, 7.375], [7.443, 6.753, 11.023], [3.834, 8.314, 11.791], [9.147, 3.828, 6.499], [1.614, 5.299, 5.241], [4.107, 2.824, 14.35], [8.038, 7.598, 5.038], [1.598, 0.23, 5.288], [6.657, 4.666, 8.635], [1.607, 3.85, 6.046], [4.051, 5.562, 8.558], [10.165, 6.702, 6.404], [6.602, 9.758, 5.517], [7.341, 1.18, 10.706], [1.216, 6.734, 5.964], [2.611, 9.319, 12.287], [3.044, 1.838, 15.014], [5.118, 9.916, 9.418], [2.69, 1.112, 6.121], [9.822, 3.96, 15.445], [3.168, 6.918, 11.34], [9.168, 9.354, 10.994], [4.466, 8.868, 10.43], [1.38, 10.287, 11.806], [8.066, 5.465, 8.555], [4.813, 4.179, 10.62], [8.716, 0.384, 11.193], [8.619, 6.443, 6.002], [5.19, 9.317, 7.889], [2.451, 5.576, 8.312], [8.099, 9.102, 5.668], [5.58, 3.916, 21.144], [4.11, 7.416, 22.532], [2.814, 2.169, 22.907], [10.474, 2.48, 15.379], [5.256, 9.166, 22.957], [6.982, 5.616, 19.303], [9.502, 2.153, 18.767], [8.109, 3.917, 20.954], [6.915, 3.974, 17.246], [6.696, 5.666, 21.435], [1.446, 2.169, 21.432], [1.973, 2.109, 19.237], [0.374, 5.222, 15.228], [5.992, 6.171, 15.241], [1.447, 9.168, 21.43], [7.711, 6.097, 14.325], [0.008, 2.166, 22.958], [2.977, 0.271, 18.84], [1.675, 7.389, 17.317], [2.815, 9.171, 22.904], [2.813, 5.672, 22.906], [4.11, 0.416, 22.534], [8.239, 3.922, 18.783], [4.338, 3.301, 17.691], [2.952, 4.016, 18.847], [7.03, 0.347, 17.098], [1.536, 3.98, 17.428], [5.601, 2.432, 15.008], [4.533, 7.735, 14.981], [2.86, 7.418, 20.947], [1.654, 9.176, 19.239], [5.255, 5.665, 22.957], [8.949, 7.672, 14.42], [8.064, 5.669, 22.911], [6.932, 2.148, 19.153], [5.857, 2.205, 17.19], [0.33, 3.918, 21.145], [4.458, 7.364, 17.095], [0.331, 7.418, 21.144], [0.008, 9.168, 22.957], [9.361, 7.417, 22.537], [3.781, 9.425, 15.763], [9.5, 9.161, 19.108], [8.355, 7.407, 18.876], [9.499, 5.637, 19.053], [0.412, 5.752, 17.606], [4.109, 3.915, 22.535], [8.11, 0.418, 20.953], [6.919, 9.303, 19.255], [8.066, 2.17, 22.912], [8.111, 7.416, 20.953], [0.366, 9.095, 17.555], [1.674, 5.726, 19.296], [6.697, 2.168, 21.437], [4.618, 0.666, 17.792], [9.502, 4.174, 17.038], [4.206, 5.645, 18.902], [2.86, 0.418, 20.948], [5.582, 0.418, 21.145], [9.362, 0.416, 22.536], [0.331, 0.418, 21.141], [1.445, 5.669, 21.431], [3.117, 7.352, 18.754], [5.256, 2.167, 22.962], [6.698, 9.167, 21.434], [8.325, 0.386, 18.748], [5.584, 7.417, 21.144], [9.36, 3.917, 22.539], [8.065, 9.17, 22.91], [5.626, 9.226, 17.516], [2.857, 3.918, 20.951], [0.007, 5.668, 22.96], [9.671, 7.433, 17.21], [8.102, 9.623, 15.507], [6.952, 7.481, 17.515], [2.507, 7.13, 14.469], [0.424, 7.878, 13.863], [8.5, 4.212, 14.537], [0.554, 9.491, 15.049], [7.1, 2.008, 13.773], [2.091, 5.288, 14.072], [2.382, 0.046, 15.171], [1.676, 0.364, 17.211], [9.502, 0.018, 17.002], [6.239, 8.918, 15.486], [4.175, 9.055, 19.008], [4.83, 8.128, 13.019], [5.791, 5.781, 17.537], [0.538, 2.174, 17.484], [10.201, 0.874, 14.251], [8.307, 0.593, 14.311]]}, "structure_after_r2SCAN": {"cell_angstrom": [10.5, 10.5, 28.0], "elements": "O O O O O O O O O Si O O Si Si O Si Si Si O O O O O O O Si O O O O O Si O O O O O O O O O O Si Si Si O Si O O O Si O O O Si Si O O Si Si Si O Si O Si Si O O Si O Si Si O Hf O O O O O O O Hf Hf O O O Hf Hf O Hf O O O Hf Hf O Hf O O O Hf O O O O O O Hf O O O O Hf O O Hf O Hf Hf O O O O Hf O Hf O O O O O Hf O Hf Hf O Hf Hf O Hf O Hf O O O Sc O O Sc O O Mg Sc Sc O O O O O Sc Sc Mg O", "tags": "1001000100101011101011011101100011011110001100100000001011101111101100002221211212211121211222111111121212112122211111221221121112222212212221221111111111111111111", "positions_angstrom": [[2.693, 2.657, 10.078], [7.977, 2.748, 6.665], [0.426, 9.484, 7.248], [0.038, 9.172, 11.876], [2.584, 2.646, 5.538], [4.185, 0.449, 5.999], [9.515, 9.741, 5.061], [1.479, 5.623, 9.612], [2.039, 4.202, 7.564], [7.746, 1.691, 7.861], [1.135, 0.793, 12.927], [6.371, 1.012, 7.404], [2.628, 1.224, 9.29], [0.568, 9.525, 5.621], [3.577, 4.226, 14.483], [5.362, 5.244, 9.474], [1.779, 5.914, 11.157], [9.56, 9.828, 8.035], [6.5, 10.403, 10.041], [1.297, 8.131, 5.124], [8.5, 6.114, 9.96], [4.158, 0.755, 9.357], [8.597, 4.931, 5.424], [8.001, 8.268, 11.311], [7.603, 2.162, 9.393], [3.562, 3.412, 11.235], [0.085, 3.268, 6.036], [7.307, 5.95, 12.34], [5.969, 6.593, 10.212], [8.351, 9.051, 7.28], [9.152, 0.88, 7.865], [5.559, 10.349, 6.657], [3.983, 2.542, 12.518], [0.654, 6.211, 12.26], [2.138, 6.81, 7.3], [1.636, 0.278, 10.229], [9.689, 9.168, 9.476], [6.723, 2.016, 11.854], [2.485, 4.551, 11.832], [9.245, 4.48, 8.008], [2.243, 1.184, 7.69], [7.773, 6.522, 7.375], [7.412, 6.78, 10.973], [3.744, 8.288, 11.657], [9.147, 3.828, 6.499], [1.614, 5.299, 5.241], [4.061, 2.716, 14.173], [8.038, 7.598, 5.038], [1.598, 0.23, 5.288], [6.657, 4.666, 8.635], [1.607, 3.85, 6.046], [4.051, 5.562, 8.558], [10.165, 6.702, 6.404], [6.602, 9.758, 5.517], [7.319, 1.189, 10.678], [1.216, 6.734, 5.964], [2.632, 9.351, 12.297], [3.084, 1.667, 14.864], [5.102, 9.951, 9.394], [2.69, 1.112, 6.121], [9.688, 3.848, 15.126], [2.922, 7.022, 11.123], [9.14, 9.364, 10.965], [4.376, 8.899, 10.334], [1.37, 10.251, 11.754], [8.066, 5.465, 8.555], [4.824, 4.184, 10.585], [8.707, 0.4, 11.153], [8.619, 6.443, 6.002], [5.19, 9.317, 7.889], [2.451, 5.576, 8.312], [8.099, 9.102, 5.668], [5.463, 3.777, 20.756], [3.994, 7.278, 22.143], [2.698, 2.031, 22.518], [10.409, 2.414, 15.054], [5.14, 9.027, 22.569], [6.863, 5.47, 18.938], [9.4, 2.026, 18.399], [7.993, 3.779, 20.566], [6.84, 3.838, 16.895], [6.58, 5.527, 21.047], [1.329, 2.03, 21.044], [1.857, 1.988, 18.844], [0.144, 5.181, 14.885], [5.838, 5.978, 14.964], [1.33, 9.029, 21.041], [7.613, 5.99, 14.214], [-0.109, 2.027, 22.57], [2.858, 0.13, 18.464], [1.556, 7.248, 16.934], [2.699, 9.032, 22.516], [2.697, 5.533, 22.517], [3.993, 0.277, 22.146], [8.144, 3.796, 18.43], [4.286, 3.237, 17.374], [2.827, 3.892, 18.468], [6.916, 0.194, 16.74], [1.44, 3.878, 17.016], [5.576, 2.379, 14.771], [4.412, 7.545, 14.718], [2.743, 7.279, 20.559], [1.534, 9.036, 18.849], [5.138, 5.527, 22.569], [8.795, 7.612, 14.211], [7.948, 5.53, 22.523], [6.834, 2.01, 18.791], [5.759, 2.074, 16.884], [0.213, 3.78, 20.757], [4.342, 7.184, 16.792], [0.214, 7.28, 20.756], [-0.108, 9.029, 22.569], [9.244, 7.279, 22.149], [3.699, 9.262, 15.511], [9.384, 9.049, 18.7], [8.235, 7.286, 18.493], [9.382, 5.517, 18.715], [0.283, 5.636, 17.269], [3.992, 3.777, 22.147], [7.994, 0.279, 20.564], [6.809, 9.157, 18.881], [7.95, 2.031, 22.524], [7.995, 7.278, 20.565], [0.267, 8.975, 17.147], [1.548, 5.594, 18.921], [6.581, 2.029, 21.049], [4.529, 0.557, 17.505], [9.382, 4.071, 16.706], [4.069, 5.517, 18.607], [2.743, 0.279, 20.56], [5.465, 0.279, 20.757], [9.246, 0.278, 22.147], [0.215, 0.279, 20.753], [1.328, 5.531, 21.043], [2.986, 7.222, 18.389], [5.14, 2.028, 22.573], [6.581, 9.029, 21.046], [8.228, 0.257, 18.373], [5.467, 7.278, 20.756], [9.243, 3.778, 22.15], [7.949, 9.031, 22.522], [5.498, 9.092, 17.168], [2.741, 3.779, 20.562], [-0.11, 5.529, 22.571], [9.556, 7.297, 16.847], [7.932, 9.53, 15.176], [6.833, 7.308, 17.147], [2.417, 6.958, 14.207], [0.274, 7.677, 13.735], [8.327, 4.008, 14.249], [0.501, 9.316, 14.836], [7.199, 2.165, 13.649], [1.985, 5.116, 13.894], [2.353, -0.102, 14.799], [1.58, 0.244, 16.84], [9.416, -0.049, 16.619], [6.118, 8.737, 15.161], [4.045, 8.919, 18.642], [4.793, 7.926, 12.782], [5.636, 5.579, 17.239], [0.456, 2.033, 17.136], [10.108, 0.716, 14.114], [8.216, 0.537, 14.051]]}, "run_times": ["melt and quench of 2 cells with the learned potential PET-MAD, 64 runs (163 atoms): 2,967 to 6,470 s each on 4 vCPUs (AMD EPYC, Intel Xeon).", "r²SCAN relaxation, 128 runs (163 atoms): 99 to 826 s each on 16 vCPUs (AMD EPYC, Intel Xeon).", "HSE06 single point, 4 runs (163 atoms): 669 to 952 s each on 16 vCPUs (Intel Xeon)."]}